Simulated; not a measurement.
{"formula": "WS2", "space_group": "P6_3/mmc", "property": "point defect", "of": {"defect": "S vacancy"}, "method": {"name": "DD-RSH-CAM supercell at one k-point, with the atoms held where r²SCAN+rVV10 left them after a search in PBEsol, and corrected for its size", "program": "VASP 6.6.1, with our DFT code for the band gap and the permittivities, and pydefect 0.10.1 for the correction", "known_error": "Seven anion vacancies' levels were 0.2 eV from measured ones on average."}, "notes": ["Charges from +2 to −2 were calculated, in a supercell of 54 atoms whose images lie 9.5 Å apart. There, at one mean-value k-point, away from Γ, VASP relaxed nine defect structures with PBEsol, and then, with r²SCAN+rVV10, the best at each charge that the defect held. A relaxation stops, often at its first step in the second functional, once it is predicted to gain under 4 meV more in the first or 8 meV in the second, and that gain is counted. One that runs out of steps may have up to 50 meV left. The size correction (after Kumagai and Oba) uses a static permittivity of 5.2 to 13.2 by axis.", "The remaining notes are on the crystal's structure and ground state.", "A crystal with this formula and space group has been made, but this one began from another, predicted structure, and needn't have the same arrangement of atoms.", "The gap in r²SCAN+rVV10 is typically 20 to 30% too narrow, by our tests."], "structure": {"cell": {"a": 3.173, "c": 12.623}, "sites": [["W", "2b", 0, 0, 0.25], ["S", "4f", "1/3", "2/3", 0.1263]], "relaxed_in": "r²SCAN+rVV10", "starting_structure": "a calculated one from the Open Quantum Materials Database"}, "values": {"host_band_gap_eV": 1.7, "stable_charges": [0, -1], "transition_levels": [{"charges": "0/-1", "above_valence_band_eV": 1.32, "below_conduction_band_eV": 0.38}]}, "ground_state": {"method": "r²SCAN+rVV10", "program": "our DFT code", "energy_above_hull_meV_per_atom": 6, "magnetic_order": "none"}, "notes_on_the_results": {"notes": ["VASP then ran DD-RSH-CAM on three of the defect's structures and on the perfect cell, with the atoms held. Those are the states that were stable in r²SCAN or might become so, and the hybrid hasn't tested any other charge. The valence-band top is the perfect cell's highest level, moved by r²SCAN's step from its k-point to the true top, and the gap of 1.7 eV is DD-RSH-CAM's by our DFT code. These values leave out spin–orbit coupling, which narrows the ground state's gap by 0.06 eV. DD-RSH-CAM's share of exact exchange falls from 100% at short range to 10% at long range, which is the inverse of the crystal's electronic permittivity, and is half way between at 0.3 Å. Where a band edge is made of d levels whose shell isn't full, DD-RSH-CAM's gap can be far too wide: by 1 to 3 eV in the monoxides from MnO to NiO (Liu et al., 2020, J. Phys.: Condens. Matter 32, 015502). In our tests it is 0.7 eV too wide in TiO₂, whose shell is empty, and in LiCoO₂, whose cobalt has no moment, it is 6.5 eV where HSE06 gives 4.2.", "As the Fermi level rises through the gap, the defect's charge goes from 0 to −1. (0/−1) lies 1.32 eV above the valence-band top and 0.38 eV below the conduction-band bottom. No positive state was found to be stable in the gap.", "Counting from the valence-band top, the study from r²SCAN+rVV10's energies, in HSE06's gap of 1.7 eV, has (0/−1) at 1.23 eV. That puts (0/−1) 0.43 eV below HSE06's conduction-band bottom.", "At a charge of 0, its 3 nearest W (at first 2.41 Å away) move about 0.05 Å inwards. At a charge of −1, with one unpaired electron and 74% of the atoms' spin on two W, its 3 nearest W (at first 2.41 Å away) move about 0.05 Å inwards.", "The remaining notes are on the crystal's structure and ground state.", "The crystal lies 6 meV per atom above another structure of this formula, a measured one (COD 9012191) in space group P6_3/mmc too but with its atoms arranged differently."]}, "run_times": {"this_property": ["Our DFT code, r²SCAN DFPT permittivity and Born charges with their ground state (6 atoms, 243 k-points, further k-points of its own for the field's response): 26 s on 4 vCPUs (AMD EPYC).", "Our DFT code, RPA@r²SCAN dielectric matrix at one q-point with its ground state (6 atoms, 9 k-points, 988 empty bands, 150 eV screening cutoff): 8 s on 16 vCPUs (AMD EPYC).", "Our DFT code, DD-RSH-CAM single point (6 atoms, 243 k-points): 24 s on 16 vCPUs (AMD EPYC).", "Our DFT code, DD-RSH-CAM's screened stand-in single point with band energies (6 atoms, 243 k-points, bands at 4 k-points): 42 s on 16 vCPUs (AMD EPYC).", "Our DFT code, r²SCAN single point, 2 runs (6 atoms): 3 s (98 k-points) and 4 s (432 k-points) on 4 vCPUs (AMD EPYC).", "Our DFT code, r²SCAN single point with band energies, 4 runs (6 atoms): from 3 s (98 k-points, bands at 14 k-points) to 6 s (243 k-points, bands at 4 k-points) on 4 vCPUs (AMD EPYC), summing to 19 s.", "Our DFT code, HSE06 single point with band energies (6 atoms, 243 k-points, bands at 4 k-points): 52 s on 16 vCPUs (AMD EPYC).", "Our DFT code, r²SCAN DFPT Γ-point phonons, permittivity and Born charges with their ground state (6 atoms, 243 k-points, further k-points of its own for the field's response): 17 s on 16 vCPUs (AMD EPYC).", "pydefect, finite-size charge corrections, 11 runs: 2 to 3 s each on 4 vCPUs (AMD EPYC), summing to 25 s.", "Its runs, timed or not, include those on the perfect crystal, and the semilocal search for the defect's structures."]}}